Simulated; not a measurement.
{"formula": "YPd0.762Ni0.238Al", "space_group": "P-62m", "property": "random alloy", "of": {"alloy": "YPd1-xNixAl", "x": 0.238}, "method": {"name": "r²SCAN on a special quasirandom cell of 63 atoms, at 0 K and without the entropy of mixing", "program": "The DFT code, and icet 4.0 for the arrangement", "known_error": "We have no test on such alloys, and in our tests on eight alloys of two metals, the mixing energy missed the measured or fitted one by 17 meV per atom on average, and by 48 in Cu–Au."}, "notes": ["Neither end member was found to have moments, and the cell was calculated without spin.", "The distances are means over each shared site's 9 nearest atoms.", "Ni is spread evenly over 2 kinds of site, though real atoms may prefer one."], "structure": {"cell": {"a": 7.122, "c": 3.984}, "sites": [["Y", "3f", 0.4157, 0, 0], [{"Pd": 0.762, "Ni": 0.238}, "1a", 0, 0, 0], [{"Pd": 0.762, "Ni": 0.238}, "2d", "1/3", "2/3", 0.5], ["Al", "3g", 0.7651, 0, 0.5]], "relaxed_in": "r²SCAN", "starting_structure": "one between the relaxed YPdAl and YNiAl, both begun in the structure of YPdAl, which is a calculated one from the Materials Project"}, "values": {"mixing_energy_meV_per_atom": -0.1, "interaction_parameter_eV_per_shared_site": -0.002, "formation_energy_eV_per_atom": -0.827, "density_g_per_cm3": 6.0, "volume_Å3_per_atom": 19.44, "volume_above_vegards_law_percent": 0.2, "mean_nearest_neighbour_distances_Å": {"Y–Pd": 2.95, "Y–Ni": 2.89, "Pd–Al": 2.72, "Ni–Al": 2.64}}, "ground_state": {"method": "r²SCAN", "program": "dft", "energy_above_hull_meV_per_atom": 20}, "notes_on_the_results": {"notes": ["Among measured and predicted phases the hull is of Y3NiPd2Al3 (P-62m) and YPdAl (Pnma), and lies 20 meV per atom below the end members in this structure, from which the mixing energy is taken.", "The mixing energy takes the end members on the cell's own k-points, and would be 0.2 meV per atom with them on their usual meshes. In our tests on small cells of metals, the k-points left errors of up to 4 meV per atom in the mixing energy.", "The structure is the supercell's average, in YPdAl's symmetry, and the atoms lie up to 0.11 Å from its sites. A learned potential took the relaxation's first steps, and DFT finished it.", "The formation energy is relative to hcp Y (ferromagnetic in r²SCAN, unlike the real metal; the moments lower that metal by about 40 meV per Y atom), fcc Pd (ferromagnetic in r²SCAN, unlike the real metal; the moments lower that metal by about 10 meV per Pd atom), ferromagnetic fcc Ni and fcc Al."]}, "run_times": {"this_property": ["r²SCAN single point, 11 runs: from 8 s (9 atoms, 225 k-points, light settings) to 30 s (18 atoms, 5×5×5 k-mesh, spin-polarised, light settings) on 4 vCPUs (AMD EPYC), summing to 3.0 min.", "r²SCAN single point, 3 runs (18 atoms, spin-polarised, light settings): from 21 s (180 k-points) to 29 s (162 k-points) on 16 vCPUs (AMD EPYC), summing to 73 s.", "r²SCAN relaxation (9 atoms, 250 k-points, 6 steps): 24 s on 4 vCPUs (AMD EPYC).", "r²SCAN relaxation (9 atoms, 588 k-points, 6 steps): 13 s on 16 vCPUs (AMD EPYC).", "r²SCAN single point with band energies (9 atoms, 360 k-points, bands at 134 k-points): 12 s on 16 vCPUs (AMD EPYC).", "The learned potential PET-OMat, first guess at the structure, which DFT may not use (9 atoms): 10 s on 4 vCPUs (Intel Xeon).", "r²SCAN single point, 15 runs (9 atoms): from 8 s (250 k-points, light settings) to 28 s (225 k-points, spin-polarised, light settings) on 4 vCPUs (AMD EPYC), summing to 4.1 min.", "r²SCAN single point, 6 runs: from 12 s (18 atoms, 5×5×5 k-mesh, spin-polarised, light settings) to 3.2 min (63 atoms, 80 k-points) on 16 vCPUs (AMD EPYC), summing to 4.8 min.", "r²SCAN relaxation, 3 runs (9 atoms): from 24 s (112 k-points, 8 steps) to 28 s (270 k-points, 5 steps) on 4 vCPUs (AMD EPYC), summing to 76 s.", "r²SCAN relaxation, 2 runs: 12 s (9 atoms, 637 k-points, 5 steps) and 3.7 min (63 atoms, 36 k-points, 7 steps) on 16 vCPUs (AMD EPYC).", "r²SCAN single point with band energies (9 atoms, 360 k-points, bands at 144 k-points): 10 s on 16 vCPUs (AMD EPYC).", "The learned potential PET-MAD, relaxations of the shaken end members, with the choice of their supercell (63 atoms): 24 s on 4 vCPUs (Intel Xeon).", "icet and the learned potential PET-MAD, search for a special quasirandom structure, and its relaxation to start DFT from (63 atoms): 29 s on 4 vCPUs (Intel Xeon).", "Together these used 3.5 vCPU-hours.", "Its runs, timed or not, include those on its pure end members."]}}